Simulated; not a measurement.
{"formula": "ZrO2", "space_group": "P2_1/c", "property": "point defect", "of": {"defect": "Er on Zr's site"}, "method": {"name": "HSE06 supercell at one k-point, with the atoms relaxed from where r²SCAN left them after a search in PBEsol, and corrected for its size, with r²SCAN's changes of energy in a larger supercell of 144 atoms, with the 4f electrons of Er held in the core, as many as Er³⁺ has", "program": "VASP 6.6.1, with our DFT code for the band gap and the permittivities, and pydefect 0.10.1 for the correction", "known_error": "This sort of defect wasn't checked systematically, but donors' levels deeper than 0.1 eV were 0.3 eV from measured ones on average, and anion vacancies' 0.5 eV; any level at which the 4f shell of Er gains or loses an electron is missing, and so is any charge that needs one; those tests had no larger supercell and no relaxation in the hybrid. This method failed a later check on impurities of many sorts, though it would have passed without the cases in Ge. It missed 11 of 52 measured levels, and we allowed at most a fifth. With each missed one put at a band edge, it was off by 17% of the gap on average, and a guess of mid-gap by 24%. That leaves out 54 more, which it hadn't settled or hadn't been run for. Of the 33 in hosts other than Ge it missed 2, and was off by 9%, against that guess's 24%."}, "notes": ["Charges from +3 to −1 were calculated, in a supercell of 72 atoms whose images lie 9.6 Å apart. There, at one mean-value k-point, away from Γ, VASP relaxed 54 defect structures with PBEsol, and then, with r²SCAN, the best at each charge that the defect held. A relaxation stops, often at its first step in the second functional, once it is predicted to gain under 4 meV more in the first or 8 meV in the second, and that gain is counted. One that runs out of steps may have up to 50 meV left. The size correction (after Kumagai and Oba) uses a static permittivity of 17 to 23 by axis.", "The remaining notes are on the crystal's structure and ground state.", "The gap in r²SCAN is typically 20 to 30% too narrow, by our tests."], "caution": "Some of these results are doubtful; see the notes after them.", "values": {"stable_charges": null, "transition_levels": null}, "structure": {"cell": {"a": 5.154, "b": 5.225, "c": 5.332, "beta": 99.41}, "sites": [["Zr", "4e", 0.2239, 0.0422, 0.2903], ["O", "4e", 0.0503, 0.7427, 0.5222], ["O", "4e", 0.4313, 0.1674, 0.6551]], "relaxed_in": "r²SCAN", "starting_structure": "a measured one from the Crystallography Open Database"}, "ground_state": {"method": "r²SCAN", "program": "our DFT code", "energy_above_hull_meV_per_atom": 0, "magnetic_order": "none"}, "notes_on_the_results": {"notes": ["VASP then relaxed the perfect cell and five of the defect's structures in HSE06, on the same lattice. The perfect cell's atoms moved by up to 0.01 Å, which gained 0.03 eV, and the defect's structures were given the same moves beforehand. The valence-band top is the perfect cell's highest level, moved by r²SCAN's step from its k-point to the true top. The gap of 5.26 eV is HSE06's by our DFT code on r²SCAN's structure, plus the 0.05 eV by which relaxing widened it at the cell's k-point.", "With r²SCAN, VASP also relaxed the states that are stable or nearly so in a larger supercell, of 144 atoms whose images lie 12.5 Å apart, and corrected them likewise. That changed their energies by +0.08 eV at +1, −0.01 eV at 0 and −0.01 eV at −1. HSE06 wasn't run in that cell, and its energies at those charges are given the same changes.", "Its levels in HSE06 aren't settled, since not every run finished soundly.", "Counting from the valence-band top, the study from r²SCAN's energies, in HSE06's gap of 5.21 eV on r²SCAN's structure, has (+1/−1) at 0.78 eV. Not all of that study's levels are settled.", "These further numbers aren't settled. By HSE06's own states, at +1 and −1, (+1/−1) lies 0.91 eV above the valence-band top.", "This defect has settled charges or levels only in r²SCAN, so no other functional confirms them.", "Across a series of dopants on Zr's site in this crystal, r²SCAN, HSE06 and DD-RSH-CAM mostly agree on the trend of the levels that all three give as values. Among 13 dopants, 30 pairs of those levels have the same charges and lie at least 5% of the gap apart in some functional, and all three put 29 of these pairs in the same order. That leaves out any level that one of them doesn't settle, on which they may agree less. On whether a dopant can turn positive, negative, both or neither anywhere in the gap, they agree for 10 of the 10 whose stable charges all three give."]}, "run_times": {"this_property": ["Our DFT code, r²SCAN single point (12 atoms, 72 k-points): 8 s on 4 vCPUs (AMD EPYC).", "Our DFT code, HSE06 single point with band energies (12 atoms, 40 k-points, bands at 5 k-points): 29 s on 16 vCPUs (AMD EPYC).", "Our DFT code, r²SCAN single point with band energies (12 atoms, 126 k-points, bands at 4 k-points): 7 s on 4 vCPUs (AMD EPYC).", "Our DFT code, r²SCAN DFPT Γ-point phonons, permittivity and Born charges with their ground state (12 atoms, 72 k-points, further k-points of its own for the field's response): 28 s on 16 vCPUs (Intel Xeon).", "pydefect, finite-size charge corrections, 68 runs: 2 to 3 s each on 4 vCPUs, summing to 2.9 min.", "Its runs, timed or not, include those on the perfect crystal, and the semilocal search for the defect's structures."]}}